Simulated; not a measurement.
{"formula": "CdZn4O5", "space_group": "I-4m2", "property": "quasiparticle band gap", "method": {"name": "G₀W₀ from r²SCAN with the DFT code's correction for the incomplete basis and the self-energy's off-diagonal terms, without phonons or spin–orbit coupling, but for the values that name the coupling", "program": "The DFT code, with the basis correction and the off-diagonal terms from", "known_error": "In our tests on 8 compounds of Zn, G₀W₀ from r²SCAN with the basis correction and the self-energy's diagonal alone missed 4 measured band gaps by 0.3 eV on average (by 11% in the median) and by 0.6 at worst, and was too wide in 3 and too narrow in 1. It lay from 0.13 eV below to 1.20 eV above the 4 measured optical gaps, which excitons can lower, and differed from them by 18% in the median. Spin–orbit coupling was included in those tests. This record also has the off-diagonal terms, which usually narrow the gaps of Zn's oxides. With them and with spin–orbit coupling, in 3 compounds of Zn, G₀W₀ from r²SCAN missed 3 measured band gaps by 0.2 eV on average (by 9% in the median) and by 0.3 at worst, and was too wide in 2 and too narrow in 1."}, "notes": ["For the gap with spin–orbit coupling, each band edge is moved as the coupling moves it in r²SCAN.", "Excitons absorb light below this gap: by some tens of meV in a covalent semiconductor, by up to several tenths of an eV in an oxide, and by 1 to 4 eV where molecular ions or separate groups, such as NO₂⁻ or VO₄³⁻, hold them."], "structure": {"cell": {"a": 3.276, "c": 23.46}, "sites": [["Cd", "2a", 0, 0, 0], ["Zn", "4e", 0, 0, 0.2028], ["Zn", "4e", 0, 0, 0.3914], ["O", "2c", 0, 0.5, 0.25], ["O", "4f", 0, 0.5, 0.0615], ["O", "4f", 0, 0.5, 0.6557]], "relaxed_in": "r²SCAN", "starting_structure": "a calculated one, made by putting other elements into a structure from the Materials Project or the Crystallography Open Database and relaxing it with the learned potential PET-OMat"}, "values": {"band_gap_eV": 2.24, "gap_type": "direct", "valence_top_at": "Γ", "conduction_bottom_at": "Γ", "least_direct_gap_eV": 2.24, "numerical_error_eV": 0.25, "quasiparticle_weight_at_valence_top": 0.73, "quasiparticle_weight_at_conduction_bottom": 0.79, "gap_between_the_same_states_in_r²SCAN_eV": 0.72, "gap_between_the_same_states_with_bare_exchange_eV": 9.7, "band_gap_with_spin_orbit_eV": 2.22, "least_direct_gap_with_spin_orbit_eV": 2.22}, "ground_state": {"method": "r²SCAN", "program": "dft", "energy_above_hull_meV_per_atom": 38, "band_gap_eV": 0.72, "magnetic_order": "none"}, "notes_on_the_results": {"notes": ["On 288 k-points, with the screening and the empty bands cut off at 100 eV, G₀W₀'s gap is an unconverged 1.67 eV between the two states that form the edges with the basis correction, but before the bands mix. Extrapolating the mesh, from 144 and 288 points, changes that by +0.06 eV. The DFT code's own correction for the incomplete basis, taken from two further runs on that finer mesh, one without it and one with it and with the program's own choice of bands and screening cutoff, changes it by +0.63 eV. The self-energy's off-diagonal terms, which let the bands mix, are from one more run on that mesh, and change the gap by −0.11 eV. The numerical error is about ±0.25 eV, mostly from the basis. The basis's share of that error isn't measured for this crystal, but is taken as 40% of the correction, and at least 0.25 eV. That of the mixing isn't estimated, and is left out.", "G₀W₀ more than doubles r²SCAN's gap, so it depends more than usual on that start. In our tests on 14 such crystals (with an extrapolated basis), a start from HSE06 gave 0.1 to 1.3 eV more, with a median of 0.45.", "Where r²SCAN mixes Zn's filled 3d levels into the valence top, the off-diagonal terms can undo part of that and raise the top, though no second code has checked by how much.", "The weights Z, the gaps between the same states and any remark on the bands' order are for the states before they mix.", "The compact d levels of Cd and Zn converge very slowly with the basis in GW, so where they form a band edge, the gap rests on the DFT code's correction for that basis, and may be off by a few tenths of an eV. Its accuracy isn't established for Cd and Zn, where the error may be larger.", "The quasiparticle equation is linearised, but for the off-diagonal terms' effect, which is the difference between its roots with and without them. The weights Z are from the runs without the basis correction.", "The DFT code gives the quasiparticle levels and their correction for the basis, and our own scripts extrapolate them in k-points and interpolate them onto a denser mesh of k-points."]}, "run_times": {"this_property": ["G₀W₀@r²SCAN quasiparticle energies with their ground state (10 atoms, 72 k-points, 335 bands, 100 eV screening cutoff): 63 s on 4 vCPUs (Intel Xeon).", "G₀W₀@r²SCAN quasiparticle energies with their ground state (10 atoms, 144 k-points, 335 bands, 100 eV screening cutoff): 51 s on 16 vCPUs (Intel Xeon).", "G₀W₀@r²SCAN quasiparticle energies with their ground state (10 atoms, 288 k-points, 335 bands, 100 eV screening cutoff): 70 s on 60 vCPUs (Intel Xeon).", "r²SCAN single point with band energies, 2 runs (10 atoms, 200 k-points, bands at 20 k-points): 15 to 17 s each on 4 vCPUs (Intel Xeon).", "G₀W₀@r²SCAN quasiparticle energies without the basis correction, with their ground state (10 atoms, 288 k-points, 335 bands, 100 eV screening cutoff): 25 min on 4 vCPUs (Intel Xeon).", "G₀W₀@r²SCAN quasiparticle energies with the basis correction, with their ground state (10 atoms, 288 k-points, 229 bands, 100 eV screening cutoff): 29 min on 4 vCPUs (Intel Xeon).", "G₀W₀@r²SCAN quasiparticle energies with the basis correction and off-diagonal terms, with their ground state (10 atoms, 288 k-points, 229 bands, 100 eV screening cutoff): 16 min on 4 vCPUs (Intel Xeon).", "r²SCAN+SOC single point with band energies (10 atoms, 128 k-points, with a search for the band edges over many further k-points): 11 s on 16 vCPUs (Intel Xeon).", "Together these used 6.2 vCPU-hours."]}}